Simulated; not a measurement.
{"formula": "AgCuHgSiSe4", "space_group": "I-4", "property": "self-trapping of a carrier as a small polaron", "of": {"carrier": "electron"}, "method": {"name": "r²SCAN supercell at one k-point, searched from several distortions in PBEsol, with the carrier's self-interaction avoided by taking its energy from an orbital of the distorted, neutral cell and its forces from a run with a twentieth of it", "program": "VASP 6.6.1, with our DFT code for the permittivities", "known_error": "In 34 cases in oxides and halides, of which only three were free holes, it agreed with measurement on whether a carrier traps itself."}, "notes": ["A starting distortion around a single atom was calculated for Hg, and for no other element.", "Only a few of the crystal's bonds and sites were distorted, so a trap elsewhere isn't ruled out.", "The values leave out spin–orbit coupling.", "The remaining notes are on the crystal's structure and ground state.", "r²SCAN puts Cu's and Ag's filled d levels too high, so such a compound's gap is typically 0.6 to 1.1 eV too narrow, and can close."], "structure": {"cell": {"a": 5.864, "c": 11.209}, "sites": [["Ag", "2a", 0, 0, 0], ["Cu", "2b", 0, 0, 0.5], ["Hg", "2c", 0, 0.5, 0.25], ["Si", "2d", 0, 0.5, 0.75], ["Se", "8g", 0.2034, 0.2641, 0.6251]], "relaxed_in": "r²SCAN", "starting_structure": "a calculated one from the Open Quantum Materials Database"}, "values": {"trapping_energy_eV": 0.0}, "ground_state": {"method": "r²SCAN", "program": "our DFT code", "energy_above_hull_meV_per_atom": 8, "magnetic_order": "none"}, "notes_on_the_results": {"notes": ["The supercell has 48 atoms, and its images lie 10.8 Å apart. In that cell, at one mean-value k-point, away from Γ, VASP relaxed one starting distortion with PBEsol, in which it never bound the electron, and then that one with r²SCAN. In r²SCAN, at that k-point, the undistorted cell's lowest empty orbital is 49% on Hg, 40% on Se and 8% on Si, counting only what lies within spheres about the atoms, which would miss much of it if it is s-like.", "No self-trapped electron was found. From the likeliest starting structure it spread too far to count as localised in both functionals, even when the forces that it exerts on the atoms were artificially increased. So the trapping energy is given as 0. A large polaron, wider than the cell, isn't ruled out."]}, "run_times": {"this_property": ["Our DFT code, r²SCAN single point (8 atoms, 4×4×4 k-mesh): 10 s on 4 vCPUs (AMD EPYC).", "Our DFT code, r²SCAN DFPT permittivity and Born charges with their ground state (8 atoms, 4×4×4 k-mesh): 3.9 min on 16 vCPUs (AMD EPYC).", "Our DFT code, r²SCAN DFPT Γ-point phonons with their ground state (8 atoms, 4×4×4 k-mesh): 9.1 min on 16 vCPUs (AMD EPYC)."]}}